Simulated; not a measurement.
{"formula": "CaAl2Te4", "space_group": "P4/nbm", "property": "point defect", "of": {"defect": "Li on Ca's site"}, "method": {"name": "DD-RSH-CAM supercell at one k-point, with the atoms held where r²SCAN+rVV10 left them after a search in PBEsol, and corrected for its size", "program": "VASP 6.6.1, with our DFT code for the band gap and the permittivities, and pydefect 0.10.1 for the correction", "known_error": "Four deep acceptors' levels were 0.4 to 1.2 eV deeper than measured."}, "notes": ["Charges from +1 to −1 were calculated, in a supercell of 56 atoms whose images lie 13.2 Å apart. There, at one mean-value k-point, away from Γ, VASP relaxed eleven defect structures with PBEsol, and then, with r²SCAN+rVV10, the best at each charge that the defect held. A relaxation stops, often at its first step in the second functional, once it is predicted to gain under 4 meV more in the first or 8 meV in the second, and that gain is counted. One that runs out of steps may have up to 50 meV left. The size correction (after Kumagai and Oba) uses a static permittivity of 12.2 to 12.9 by axis.", "The remaining notes are on the crystal's structure and ground state.", "The gap in r²SCAN+rVV10 is typically 20 to 30% too narrow, by our tests.", "With spin–orbit coupling a gap in r²SCAN+rVV10 is usually too narrow, so it needn't be nearer the real one than the gap without."], "caution": "Some of these results are doubtful; see the notes after them.", "values": {"stable_charges": null, "transition_levels": null}, "structure": {"origin_choice": 2, "cell": {"a": 8.08, "c": 6.703}, "sites": [["Ca", "2a", 0.25, 0.25, 0], ["Al", "2c", 0.75, 0.25, 0], ["Al", "2d", 0.75, 0.25, 0.5], ["Te", "8m", 0.0725, 0.9275, 0.2474]], "relaxed_in": "r²SCAN+rVV10", "starting_structure": "a calculated one, made by putting other elements into a structure from the Materials Project or the Crystallography Open Database and relaxing it with the learned potential PET-OMat"}, "ground_state": {"method": "r²SCAN+rVV10", "program": "our DFT code", "energy_above_hull_meV_per_atom": 7, "magnetic_order": "none"}, "notes_on_the_results": {"notes": ["VASP then ran DD-RSH-CAM on three of the defect's structures and on the perfect cell, with the atoms held. Those are the states that were stable in r²SCAN or might become so, and the hybrid hasn't tested any other charge. The valence-band top is the perfect cell's highest level, moved by r²SCAN's step from its k-point to the true top, and the gap of 2.2 eV is DD-RSH-CAM's by our DFT code. These values leave out spin–orbit coupling, which narrows the ground state's gap by 0.12 eV. DD-RSH-CAM's share of exact exchange falls from 100% at short range to 14% at long range, which is the inverse of the crystal's electronic permittivity, and is half way between at 0.4 Å.", "Its levels in DD-RSH-CAM aren't settled, since at a charge of 0 a carrier has a wide orbital, which in so small a cell gains up to 0.2 eV too much by exchange with itself.", "Counting from the valence-band top, the study from r²SCAN+rVV10's energies, in HSE06's gap of 2.0 eV, has (0/−1) shallow, about 0.045 eV from the valence-band top by a hydrogen-like model.", "These further numbers aren't settled. By DD-RSH-CAM's own states, at +1, 0 and −1, (0/−1) lies 0.22 eV above the valence-band top. The energy of so spread a hole depends on the cell. At its one k-point, the perfect crystal's highest filled level lies 0.25 eV below the valence-band top, and the hole gains up to 0.21 eV by exchange with itself."]}, "run_times": {"this_property": ["Our DFT code, r²SCAN DFPT permittivity and Born charges with their ground state (14 atoms, 36 k-points, further k-points of its own for the field's response): 37 s on 16 vCPUs (AMD EPYC).", "Our DFT code, RPA@r²SCAN dielectric matrix at one q-point with its ground state (14 atoms, 2 k-points, 1,826 empty bands, 150 eV screening cutoff): 91 s on 16 vCPUs (Intel Xeon).", "Our DFT code, DD-RSH-CAM single point (14 atoms, 36 k-points): 90 s on 16 vCPUs (Intel Xeon).", "Our DFT code, DD-RSH-CAM's screened stand-in single point with band energies (14 atoms, 36 k-points, bands at 1 k-point): 1.8 min on 16 vCPUs (Intel Xeon).", "Our DFT code, r²SCAN single point, 2 runs (14 atoms): 10 s (24 k-points) and 15 s (96 k-points) on 4 vCPUs (AMD EPYC).", "Our DFT code, r²SCAN single point with band energies (14 atoms, 24 k-points, bands at 53 k-points): 12 s on 16 vCPUs (AMD EPYC).", "Our DFT code, r²SCAN single point with band energies (14 atoms, 24 k-points, bands at 28 k-points): 20 s on 4 vCPUs (AMD EPYC).", "Our DFT code, HSE06 single point with band energies (14 atoms, 36 k-points, bands at 1 k-point): 53 s on 16 vCPUs (AMD EPYC).", "Our DFT code, r²SCAN single point with band energies (14 atoms, 54 k-points, bands at 4 k-points): 14 s on 4 vCPUs (Intel Xeon).", "Our DFT code, r²SCAN DFPT Γ-point phonons, permittivity and Born charges with their ground state (14 atoms, 36 k-points, further k-points of its own for the field's response): 1.8 min on 16 vCPUs (Intel Xeon).", "pydefect, finite-size charge corrections, 12 runs: 2 to 4 s each on 4 vCPUs, summing to 38 s.", "Its runs, timed or not, include those on the perfect crystal, and the semilocal search for the defect's structures."]}}